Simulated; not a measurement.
{"formula": "Sr5Nb4O15", "space_group": "P-3c1", "property": "relaxed structure and ground state", "method": {"name": "r²SCANh", "program": "dft", "in_general": "The crystal is relaxed with density functional theory in a plane-wave PAW code, using r²SCANh, a hybrid of r²SCAN with a tenth of exact exchange, with spin. DFT starts from a learned potential's guess (PET-MAD or PET-OMat) where that lies near the starting structure, and from the starting structure too where the guess goes far. A few collinear magnetic orders are tried wherever a moment survives, and the relaxation keeps the starting symmetry unless such an order lowers it. All this is at 0 K, for perfectly ordered crystals, without zero-point energy, spin–orbit coupling, a Hubbard U or long-range dispersion forces. Here r²SCAN relaxes each crystal first and searches its magnetic orders. r²SCANh then relaxes it again on a coarser k-mesh, and its energy is corrected to the usual mesh by the change that r²SCAN shows between the two. That leaves an error of about 2 meV per atom in an insulator, and up to 20 in a metal. Where both functionals give a crystal no moments and a gap of over 0.15 eV, and r²SCAN shows that the coarser mesh displaces its structure, that is corrected in the same way."}, "structure": {"cell": {"a": 5.657, "c": 22.917}, "sites": [["Sr", "2a", 0, 0, 0.25], ["Sr", "4d", "1/3", "2/3", 0.0296], ["Sr", "4d", "1/3", "2/3", 0.3583], ["Nb", "4c", 0, 0, 0.0907], ["Nb", "4d", "1/3", "2/3", 0.1972], ["O", "6f", 0.458, 0, 0.25], ["O", "12g", 0.103, 0.3318, 0.4443], ["O", "12g", 0.121, 0.3323, 0.654]], "relaxed_in": "r²SCANh", "starting_structure": "a measured one from the Crystallography Open Database", "before_relaxation": {"space_group": "P-3c1", "cell": {"a": 5.666, "c": 22.968}, "sites": [["Sr", "2a", 0, 0, 0.25], ["Sr", "4d", "1/3", "2/3", 0.0311], ["Sr", "4d", "1/3", "2/3", 0.3578], ["Nb", "4c", 0, 0, 0.0908], ["Nb", "4d", "1/3", "2/3", 0.1972], ["O", "6f", 0.4639, 0, 0.25], ["O", "12g", 0.1096, 0.3327, 0.4443], ["O", "12g", 0.1252, 0.3339, 0.6535]]}}, "values": {"volume_Å3_per_atom": 13.23, "density_g_per_cm3": 5.49, "formation_energy_eV_per_atom": -3.224, "band_gap_eV": 4.26, "least_direct_gap_eV": 4.29, "magnetic_order": "none"}, "measured": ["Measured at an unlisted temperature: a = 5.666 Å and c = 22.968 Å (Teneze et al., Zeitschrift für Kristallographie - New Crystal Structures 215, 11, 2000; COD 8101224). The relaxed volume is 0.5% smaller. In the measured cell, the relaxed fractional coordinates put every atom within 0.04 Å of its measured place."], "notes_on_the_results": {"notes": ["Relaxed Sr₅Nb₄O₁₅: space group P-3c1, 48 atoms in the primitive cell, 13.23 Å³ per atom, 5.49 g/cm³", "Neighbours: Sr1 has 12 O (3 at 2.59, 6 at 2.75 and 3 at 3.07 Å) [SrO₁₂ cuboctahedron]. Sr2 has 12 O (6 at 2.54 to 2.58 and 6 at 3.24 to 3.30 Å) [distorted SrO₁₂ anticuboctahedron]. Sr3 has 12 O (6 at 2.59, 3 at 2.98 and 3 at 3.10 Å) [distorted SrO₁₂ cuboctahedron]. Nb1 has 6 O (3 at 1.85 and 3 at 2.20 Å) [NbO₆ octahedron, uneven bonds, angles 81 to 103°]. Nb2 has 6 O (3 at 1.93 and 3 at 2.05 Å) [NbO₆ octahedron, angles 87 to 96°]. O1 has 2 Nb at 2.05 Å (167° apart) and 4 Sr (1 at 2.59, 2 at 2.98 and 1 at 3.07 Å). O2 has 1 Nb at 1.85 Å and 3 Sr (1 at 2.54, 1 at 2.58 and 1 at 2.59 Å). O3 has 2 Nb at 1.93 and 2.20 Å (162° apart) and 4 Sr (2 at 2.59 to 2.75 and 2 at 3.10 to 3.30 Å). The shortest Sr–Nb distance is 3.47 Å and Sr–Sr 3.54 Å.", "Formation energy: −3.224 eV per atom, from fcc Sr (space group Fm-3m, ferromagnetic in the lowest state that our search found in r²SCANh, unlike the real metal; the moments lower it by about 15 meV per atom), bcc Nb (space group Im-3m) and O₂ molecules.", "Magnetism: no moments.", "r²SCAN had relaxed the crystal to 13.32 Å³ per atom.", "Band gap (r²SCANh): 4.26 eV, indirect, from M to Γ. The least direct gap is 4.29 eV, at Γ. On this structure r²SCAN's gap is 3.46 eV, and its least direct gap is 3.49 eV."]}, "run_times": {"this_calculation": ["The learned potential PET-MAD, first guess at the structure, which DFT may not use (48 atoms): 15 s on 4 vCPUs (AMD EPYC).", "r²SCAN single point, 4 runs (48 atoms): from 19 s (9 k-points) to 2.7 min (98 k-points) on 4 vCPUs, summing to 4.4 min.", "r²SCAN relaxation (48 atoms, 16 k-points, 6 steps): 27 s on 4 vCPUs (Intel Xeon 6975P-C).", "r²SCANh relaxation (48 atoms, 9 k-points, 8 steps): 7 s on one H100 GPU.", "r²SCAN single point with band energies, 3 runs (48 atoms, 16 k-points): from 6 s (bands at 6 k-points) to 18 s (bands at 34 k-points) on 16 vCPUs (AMD EPYC), summing to 31 s.", "r²SCANh single point (48 atoms, 16 k-points): 40 s on 16 vCPUs (AMD EPYC).", "Together these used 39 vCPU-minutes and 7 s of an H100."]}}